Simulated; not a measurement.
{"subject": "Diffusion of S in place of Al, with one Al vacancy, along the coincidence interface of IrAl(110) with Ta-terminated WC-type TaN(0001)", "series": ["Vacancies, alone or with a guest, diffusing along the coincidence interface of IrAl(110) with Ta-terminated WC-type TaN(0001), in which the moving element changes", "Diffusion of S in place of Al, with one Al vacancy, along interfaces of IrAl (CsCl type), in which the liner or cap changes"], "method": "Plane-wave PAW r²SCAN, at a cutoff of 570 eV, with no spin–orbit coupling, zero-point energy, tunnelling or entropy. The periodic cell has 220 sites and one defect, 9.9 Å from its images. Its size is fixed, as are the atoms at its second interface, 13.0 Å away through the IrAl and 11.1 Å on the other side. The perfect crystal's cell has 128 sites, and meshes that are about as dense. The perfect crystal's lowest form was also relaxed in r²SCAN in a cell of 432 sites. That changes its lowest energy by -0.10 eV in r²SCAN, and the segregation energies count from there. PBEsol and RPBE take r²SCAN's change. The perfect crystal's barriers are still the smaller cell's. A learned potential proposed the defect's forms and the hops between them, some of several atoms at once, from 4.5 Å into the IrAl, where heights are negative, to 1.0 Å beyond the interface. The guest wasn't tried on the sites of the TaN or inside that, where it may lie lower. An optimiser of ours then relaxed on r²SCAN's forces the forms that might be lowest, and the forms and saddles of the lowest routes, aiming at 0.03 eV/Å, on 4 k-points and with a Gaussian smearing of 0.25 eV. Those runs had no spin. It passed by those of the host's hops that the potential, corrected by the case's DFT results, put about 0.3 eV or more under their route's top. For some lesser hop it found only a path that stays under the route's top, and no saddle. Hops in which atoms pass from site to site in a ring round the cell, or that take an antisite about half its width from the rest of the defect, were left out. Each relaxed hop was traced from end to end, in steps that move no atom by more than about 1 Å, so a short one may have no points but its ends and its top. No frequencies were calculated. Each energy is a single point on 21 k-points, with a search for lower electronic states, extrapolated from a smearing of 0.15 eV. There the program solves a few k-points and interpolates to the rest, and the search's trials take a coarser mesh. The other methods are such single points on r²SCAN's deciding structures, on 21 k-points, scaled to their own volume of IrAl: PBEsol (480 eV, lengths × 0.9984) and RPBE (480 eV, lengths × 1.0128). Lengths, charges and moments are r²SCAN's. A route is a chain of hops that carries S on without end, at least partly along the named direction, and its migration barrier is its highest point over that defect's lowest form. A guest and its vacancy or extra atom travel together, within about half the cell's width, so routes on which they part are left out. Of the host's atoms only Al was sent from site to site, so forms and routes with antisites weren't sought, though any that turned up count. They could raise or lower the barrier. Each migration barrier counts from the lowest state in its own cell, so where the interface binds the mover it can have a higher one than the crystal and still carry more.", "known_errors": "In random cases without a gap, a second search, twice as hard and on another potential, changed the easiest direction's value by 0.03 eV on average (2% of the mean value), and by over 0.1 eV in 4 of 32, and the other direction's by 0.02 eV on average (1% of the mean value), and by over 0.1 eV in 3 of 32. In tests, mostly of metals' grain boundaries, a new search in a cell of about twice the area changed the easiest direction's value by 0.15 eV on average (8% of the mean value), and by over 0.1 eV in 7 of 12, and the other direction's by 0.13 eV on average (6% of the mean value), and by over 0.1 eV in 3 of 11. One ordered boundary or interface at 0 K isn't a real one, which is more disordered and has many routes. Perfect IrAl is barely stable against vacancies, and in r²SCAN slightly unstable. ", "lab_check": "This sort missed its lab check, of activation energies along wires' interfaces. Differences between liners or caps were off by 0.39 eV, or 128% of their measured size. Real liners and caps are often amorphous, and ours are crystals.", "clean_interface": {"method": "r²SCAN", "surface_cells_of_wire_and_partner": [9, 16], "angle_between_their_shortest_lattice_vectors_deg": 5.9, "wire_strain_percent": 0, "partner_principal_strains_percent": [-0.4, -4.2], "wire_thickness_A": 13.0, "partner_thickness_A": 11.1, "wire_atoms_in_a_full_layer": 18, "wire_atoms_added_at_the_interface": 0, "wires_outer_layers": [{"atoms": 18, "spacing_from_the_partners_first_layer_A": 2.38}], "pairs_across_the_interface": {"Al-N": {"shortest_A": 3.87}, "Al-Ta": {"shortest_A": 2.74, "within_3.49_A": {"pairs_per_nm2": 24.5, "mean_A": 2.96}}, "Ir-N": {"shortest_A": 3.82}, "Ir-Ta": {"shortest_A": 2.73, "within_3.73_A": {"pairs_per_nm2": 27.2, "mean_A": 3.01}}}, "work_of_separation_J_m2": 4.76, "work_of_parting_one_layer_within_the_wire_J_m2": 3.9, "found_by": "learned potentials' searches over translations and the number of the wire's formula units, with the lowest forms relaxed in r²SCAN. The orientation and termination were chosen, and the interface was kept sharp."}, "doubts": ["Some of these results are doubtful; see the notes after them."], "in_the_perfect_crystal": [{"defect": "S in place of Al, with one Al vacancy", "searched": {"PET-MAD": {"starts": 20, "forms": 4, "paths": 5}, "r²SCAN": {"forms": 2, "paths": 2}}, "forms": [{"form": "A", "S": {"neighbours_A": {"Ir": [2.3, 2.3, 2.3, 2.3]}, "next_atom_beyond_those_A": 3.06, "Voronoi_volume_A3": 14.8, "from_the_nearest_Al_site_A": 0.66, "Bader_charge_e": -0.29}, "emptiest_Al_site_before_it_was_emptied": {"neighbours_A": {"Ir": [2.59, 2.59, 2.59, 2.59, 2.59, 2.59, 2.59, 2.59], "Al": [2.99, 2.99, 2.99, 2.99, 2.99, 2.99]}, "next_atom_beyond_those_A": 4.23, "Voronoi_volume_A3": 13.4}, "nearest_atom_to_that_site_now_A": 2.33, "S_to_that_A": 2.33, "over_the_lowest_form_eV": {"r²SCAN": 0.0}}, {"form": "B", "S": {"neighbours_A": {"Ir": [2.33, 2.33, 2.4, 2.4, 2.88, 2.88], "Al": [2.64]}, "next_atom_beyond_those_A": 2.96, "Voronoi_volume_A3": 13.5, "from_the_nearest_Al_site_A": 0.46, "Bader_charge_e": -0.36}, "emptiest_Al_site_before_it_was_emptied": {"neighbours_A": {"Ir": [2.59, 2.59, 2.59, 2.59, 2.59, 2.59, 2.59, 2.59], "Al": [2.99, 2.99, 2.99, 2.99, 2.99, 2.99]}, "next_atom_beyond_those_A": 4.23, "Voronoi_volume_A3": 13.4}, "nearest_atom_to_that_site_now_A": 2.6, "S_to_that_A": 3.88, "over_the_lowest_form_eV": {"r²SCAN": 0.79}}], "main_hops": [{"hop": 1, "between_forms": ["A", "A"], "atoms_that_move_A": [["S", 1.67]], "S_at_the_top": {"neighbours_A": {"Ir": [2.22, 2.22, 2.33, 2.33]}, "next_atom_beyond_those_A": 3.06, "Voronoi_volume_A3": 16.9, "Bader_charge_e": -0.49}, "top_over_its_two_ends_eV": {"r²SCAN": [0.52, 0.52]}, "top_over_the_lowest_form_eV": {"r²SCAN": 0.52}}, {"hop": 2, "between_forms": ["A", "B"], "atoms_that_move_A": [["Al", 2.89]], "Al_at_the_top": {"neighbours_A": {"Ir": [2.34, 2.34, 2.36, 2.36], "S": [2.43]}, "next_atom_beyond_those_A": 3.27, "Voronoi_volume_A3": 16.8, "Bader_charge_e": 2.23}, "top_over_its_two_ends_eV": {"r²SCAN": [2.1, 1.31]}, "top_over_the_lowest_form_eV": {"r²SCAN": 2.1}}], "lowest_route_in_any_direction": {"hops_in_a_repeat": 5, "repeat_A": 2.99, "highest_hop": 2, "migration_barrier_eV": {"r²SCAN": 2.1, "PBEsol": 2.14, "RPBE": 1.9}}}], "at_the_interface": [{"defect": "S in place of Al, with one Al vacancy", "searched": {"PET-MAD": {"starts": 284, "forms": 272, "paths": 417}, "r²SCAN": {"forms": 28, "paths": 12, "further_tops_looked_at": 14}}, "forms": [{"form": "A", "S": {"height_A": -0.55, "neighbours_A": {"Ta": [2.43, 2.43, 2.44], "Ir": [2.45]}, "next_atom_beyond_those_A": 2.82, "Voronoi_volume_A3": 17.3, "from_the_nearest_Al_site_A": 1.75}, "antisites": ["Ir on Al, 5.1 Å from the empty site"], "atoms_between_sites": ["S"], "element_of_the_empty_site": "Al", "emptiest_Al_site_before_it_was_emptied": {"height_A": -1.18, "neighbours_A": {"Ir": [2.59, 2.59, 2.6, 2.63, 2.65, 2.68], "Ta": [2.77, 2.79], "Al": [2.98, 2.98, 3.04, 3.04]}, "next_atom_beyond_those_A": 3.35, "Voronoi_volume_A3": 14.8}, "nearest_atom_to_that_site_now_A": 0.4, "S_to_that_A": 3.66, "host_atoms_well_off_their_sites": 1, "over_the_lowest_form_eV": {"r²SCAN": 0.0}}, {"form": "B", "S": {"height_A": -0.65, "neighbours_A": {"Ir": [2.27, 2.33, 2.67], "Ta": [2.37, 2.44, 2.87]}, "next_atom_beyond_those_A": 3.1, "Voronoi_volume_A3": 17.0, "from_the_nearest_Al_site_A": 1.52, "Bader_charge_e": -0.86}, "emptiest_Al_site_before_it_was_emptied": {"height_A": -1.2, "neighbours_A": {"Ir": [2.55, 2.55, 2.59, 2.61, 2.62, 2.72], "Ta": [2.74, 2.88, 3.27], "Al": [2.96, 2.98, 3.04, 3.05]}, "next_atom_beyond_those_A": 3.64, "Voronoi_volume_A3": 14.7}, "nearest_atom_to_that_site_now_A": 1.7, "S_to_that_A": 1.7, "over_the_lowest_form_eV": {"r²SCAN": 0.05}}, {"form": "C", "S": {"height_A": -0.67, "neighbours_A": {"Ir": [2.26, 2.33, 2.68], "Ta": [2.35, 2.51, 2.77]}, "next_atom_beyond_those_A": 3.23, "Voronoi_volume_A3": 16.8, "from_the_nearest_Al_site_A": 1.28, "Bader_charge_e": -0.87}, "emptiest_Al_site_before_it_was_emptied": {"height_A": -1.24, "neighbours_A": {"Ir": [2.54, 2.54, 2.57, 2.58, 2.63, 2.69], "Ta": [2.75, 3.05, 3.06], "Al": [2.93, 2.97, 3.01, 3.05]}, "next_atom_beyond_those_A": 3.98, "Voronoi_volume_A3": 14.5}, "nearest_atom_to_that_site_now_A": 1.98, "S_to_that_A": 1.98, "over_the_lowest_form_eV": {"r²SCAN": 0.16}}, {"form": "D", "S": {"height_A": -0.68, "neighbours_A": {"Ir": [2.31, 2.46], "Ta": [2.4, 2.4]}, "next_atom_beyond_those_A": 2.96, "Voronoi_volume_A3": 15.1, "from_the_nearest_Al_site_A": 0.63, "Bader_charge_e": -0.75}, "emptiest_Al_site_before_it_was_emptied": {"height_A": -3.35, "neighbours_A": {"Ir": [2.55, 2.57, 2.58, 2.59, 2.59, 2.59, 2.61, 2.63], "Al": [2.97, 2.98, 2.99, 3.0, 3.0, 3.0]}, "next_atom_beyond_those_A": 4.2, "Voronoi_volume_A3": 13.4}, "nearest_atom_to_that_site_now_A": 2.54, "S_to_that_A": 4.5, "over_the_lowest_form_eV": {"r²SCAN": 1.21}}, {"form": "E", "S": {"height_A": -0.78, "neighbours_A": {"Ir": [2.27, 2.37], "Ta": [2.44, 2.45]}, "next_atom_beyond_those_A": 2.9, "Voronoi_volume_A3": 14.9, "from_the_nearest_Al_site_A": 0.51, "Bader_charge_e": -0.71}, "emptiest_Al_site_before_it_was_emptied": {"height_A": -3.34, "neighbours_A": {"Ir": [2.54, 2.58, 2.58, 2.6, 2.6, 2.61, 2.61, 2.61], "Al": [2.98, 2.98, 2.98, 3.0, 3.01, 3.01]}, "next_atom_beyond_those_A": 4.17, "Voronoi_volume_A3": 13.4}, "nearest_atom_to_that_site_now_A": 2.44, "S_to_that_A": 3.12, "over_the_lowest_form_eV": {"r²SCAN": 1.25}}, {"form": "F", "S": {"height_A": -0.67, "neighbours_A": {"Ir": [2.34, 2.38, 2.87], "Ta": [2.42, 2.48, 2.66], "Al": [2.58]}, "next_atom_beyond_those_A": 3.03, "Voronoi_volume_A3": 14.7, "from_the_nearest_Al_site_A": 0.78, "Bader_charge_e": -0.98}, "emptiest_Al_site_before_it_was_emptied": {"height_A": -3.24, "neighbours_A": {"Ir": [2.57, 2.58, 2.6, 2.6, 2.61, 2.63, 2.63, 2.65], "Al": [2.96, 2.99, 3.0, 3.0, 3.04, 3.04]}, "next_atom_beyond_those_A": 4.19, "Voronoi_volume_A3": 13.6}, "nearest_atom_to_that_site_now_A": 2.51, "S_to_that_A": 4.95, "over_the_lowest_form_eV": {"r²SCAN": 1.56}}], "main_hops": [{"hop": 1, "between_forms": ["C", "F"], "atoms_that_move_A": [["Al", 2.83], ["S", 2.43]], "S_at_the_top": {"height_A": -0.74, "neighbours_A": {"Ta": [2.36, 2.48, 2.93], "Ir": [2.42, 2.44, 2.6, 2.75]}, "next_atom_beyond_those_A": 3.01, "Voronoi_volume_A3": 14.6, "Bader_charge_e": -0.75}, "top_over_its_two_ends_eV": {"r²SCAN": [2.88, 1.48]}, "top_over_the_lowest_form_eV": {"r²SCAN": 3.04}}, {"hop": 2, "between_forms": ["one that isn't listed", "F"], "atoms_that_move_A": [["Al", 2.87]], "Al_at_the_top": {"height_A": -2.06, "neighbours_A": {"Ir": [2.34, 2.36, 2.4, 2.44]}, "next_atom_beyond_those_A": 3.03, "Voronoi_volume_A3": 18.3, "Bader_charge_e": 2.15}, "top_over_the_lowest_form_eV": {"r²SCAN": 3.44}}, {"hop": 3, "between_forms": ["E", "D"], "atoms_that_move_A": [["Al", 2.91]], "Al_at_the_top": {"height_A": -3.19, "neighbours_A": {"Ir": [2.3, 2.34, 2.35, 2.39]}, "next_atom_beyond_those_A": 2.96, "Voronoi_volume_A3": 17.4, "Bader_charge_e": 2.17}, "top_over_its_two_ends_eV": {"r²SCAN": [2.28, 2.33]}, "top_over_the_lowest_form_eV": {"r²SCAN": 3.53}}], "lowest_route_along_[001]": {"hops_in_a_repeat": 20, "repeat_A": {"[001]": 8.98, "[1-10]": 4.23}, "highest_hop": 3, "migration_barrier_eV": {"r²SCAN": 3.53, "PBEsol": 3.49, "RPBE": 3.17}}, "lowest_route_along_[1-10]": {"hops_in_a_repeat": 20, "repeat_A": {"[001]": 8.98, "[1-10]": 4.23}, "highest_hop": 3, "migration_barrier_eV": {"r²SCAN": 3.53, "PBEsol": 3.49, "RPBE": 3.17}}}], "result": {"in the perfect crystal": {"migration_barrier_eV": {"r²SCAN": 2.1, "PBEsol": 2.14, "RPBE": 1.9}}, "along [001]": {"migration_barrier_eV": {"r²SCAN": 3.53, "PBEsol": 3.49, "RPBE": 3.17}}, "along [1-10]": {"migration_barrier_eV": {"r²SCAN": 3.53, "PBEsol": 3.49, "RPBE": 3.17}}, "segregation_energy_eV_negative_if_bound": {"r²SCAN": -1.49, "PBEsol": -1.43, "RPBE": -1.38}, "easiest_top_over_the_lowest_state_in_the_perfect_crystal_eV": {"r²SCAN": 2.04, "PBEsol": 2.05, "RPBE": 1.79}, "easiest_direction_less_the_perfect_crystal_eV": {"r²SCAN": 1.44, "PBEsol": 1.35, "RPBE": 1.27}, "agreement": "The methods agree on the sign. In r²SCAN, PBEsol and RPBE the migration barrier is higher along the interface. They span 0.17 eV, or 12% of the largest.", "with_the_segregation_energy_counted": {"about": "That difference plus the segregation energy is the change in the activation energy of the flux that this defect carries, while it's dilute and in equilibrium with the perfect crystal. A strongly bound one soon fills its sites, and then gains less. Another defect may carry more.", "easiest_direction_less_the_perfect_crystal_eV": {"r²SCAN": -0.06, "PBEsol": -0.08, "RPBE": -0.11}, "agreement": "The methods agree on the sign. In r²SCAN, PBEsol and RPBE that flux has a lower activation energy along the interface. They span 0.05 eV, or 45% of the largest."}, "log10_rates": {"about": "The common logarithm of (kT/h) exp(−E/kT), per second, with that migration barrier as E. The prefactor is assumed, and entropies and correlation are left out, so it may be off by a few powers of ten. It's for a defect that is already there.", "at_100_C": {"easiest direction": {"r²SCAN": -34.8, "PBEsol": -34.2, "RPBE": -29.9, "spread": 4.9}, "perfect crystal": {"r²SCAN": -15.5, "PBEsol": -16.0, "RPBE": -12.8, "spread": 3.2}}, "at_400_C": {"easiest direction": {"r²SCAN": -13.3, "PBEsol": -13.0, "RPBE": -10.6, "spread": 2.7}, "perfect crystal": {"r²SCAN": -2.6, "PBEsol": -2.9, "RPBE": -1.1, "spread": 1.8}}}}, "structures": {"of": "S in place of Al, with one Al vacancy, at the interface, relaxed in r²SCAN", "cell_A": [[8.9807, 4.2335, 0.0], [-8.9807, 8.4671, 0.0], [-0.5475, 1.3397, 24.128]], "interface_at_z_A": 12.06, "symbols": "Ir Ir Ir Ir Ir Ir Ir Ir Ir N N N N N N N N N N N N N N N N Ta Ta Ta Ta Ta Ta Ta Ta Ta Ta Ta Ta Ta Ta Ta Ta Al Al Al Al Al Al Al Al Al Ir Ir Ir Ir Ir Ir Ir Ir Ir Ir Ir Ir Ir Ir Ir Ir Ir Ir Ir Ir Ir Ir Ir Ir Ir Ir Ir Ir Ir Ir Ir Ir Ir Ir Ir Ir Ir Ir Ir Ir Ir Ir Ir Ir Ir Ta Ta Ta Ta Ta Ta Ta Ta Ta Ta Ta Ta Ta Ta Ta Ta N N N N N N N N N N N N N N N N Ta Ta Ta Ta Ta Ta Ta Ta Ta Ta Ta Ta Ta Ta Ta Ta N N N N N N N N N N N N N N N N Ta Ta Ta Ta Ta Ta Ta Ta Ta Ta Ta Ta Ta Ta Ta Ta Al Al Al Al Al Al Al Al Al Al Al Al Al Al Al Al Al Al Al Al Al Al Al Al Al Al Al Al Al Al Al Al Al Al Al Al Al Al Al Al Al Al Al S", "lowest_form_A": [[-6.64, 8.97, 0.27], [-3.8, 4.73, 0.18], [-3.69, 8.99, 0.25], [8.36, 4.71, 0.3], [-0.78, 4.68, 0.17], [-0.74, 9.01, 0.24], [2.31, 4.66, 0.25], [2.21, 8.99, 0.21], [5.35, 4.68, 0.31], [-1.95, 5.71, 20.5], [-3.05, 8.35, 20.5], [1.94, 2.75, 20.56], [0.83, 5.42, 20.51], [-0.24, 8.09, 20.49], [-1.38, 10.71, 20.54], [-4.21, 10.96, 20.55], [3.62, 5.14, 20.52], [2.54, 7.82, 20.5], [1.43, 10.46, 20.53], [6.43, 4.88, 20.53], [5.32, 7.54, 20.53], [-4.74, 5.98, 20.51], [-5.87, 8.61, 20.51], [0.28, 13.1, 20.53], [-0.87, 3.03, 20.56], [-3.43, 4.99, 21.98], [-4.5, 7.65, 21.97], [0.4, 1.99, 22.04], [-0.69, 4.71, 21.98], [-1.68, 7.38, 21.95], [-2.86, 9.98, 22.02], [-5.72, 10.21, 22.03], [2.09, 4.4, 21.99], [1.09, 7.09, 21.97], [-0.03, 9.74, 22.0], [4.91, 4.15, 22.01], [3.82, 6.78, 22.0], [2.78, 9.49, 21.99], [-7.35, 7.91, 21.99], [-1.23, 12.38, 22.0], [6.56, 6.49, 22.03], [3.87, 2.61, 0.28], [-2.27, 6.85, 0.22], [-2.15, 11.09, 0.26], [0.87, 2.57, 0.29], [0.72, 6.83, 0.22], [0.79, 11.09, 0.25], [3.76, 6.8, 0.23], [-5.24, 6.85, 0.24], [-2.18, 2.55, 0.26], [2.31, 2.6, 2.43], [-3.71, 6.85, 2.4], [-3.68, 11.07, 2.46], [-0.7, 2.6, 2.4], [-0.73, 6.84, 2.37], [-0.69, 11.09, 2.45], [2.27, 6.84, 2.37], [-6.69, 6.86, 2.42], [5.27, 6.84, 2.39], [2.29, 4.74, 4.47], [-3.69, 8.98, 4.54], [5.28, 4.75, 4.52], [-0.71, 4.74, 4.47], [-0.71, 8.97, 4.52], [8.28, 4.75, 4.54], [2.29, 8.98, 4.5], [-6.69, 8.98, 4.54], [-3.7, 4.74, 4.48], [2.3, 6.85, 6.57], [-3.71, 11.11, 6.65], [5.29, 6.88, 6.61], [-0.69, 6.87, 6.58], [-0.71, 11.12, 6.64], [-0.71, 2.64, 6.62], [-6.69, 6.88, 6.62], [2.28, 2.66, 6.61], [-3.7, 6.87, 6.62], [2.36, 9.02, 8.66], [5.26, 4.79, 8.74], [-3.65, 4.8, 8.69], [-0.68, 9.01, 8.69], [8.25, 4.76, 8.77], [-0.67, 4.8, 8.68], [-6.74, 9.02, 8.71], [2.29, 4.81, 8.71], [-3.74, 9.0, 8.76], [-5.51, 8.77, 11.13], [5.32, 7.0, 10.89], [-3.56, 6.95, 10.84], [-0.88, 11.16, 10.91], [-0.73, 2.75, 10.91], [-0.55, 6.97, 10.88], [2.22, 2.77, 10.9], [2.37, 6.99, 10.9], [-3.88, 11.1, 10.97], [-3.52, 4.93, 13.23], [-4.6, 7.54, 13.24], [0.53, 2.06, 13.25], [-0.66, 4.68, 13.26], [-1.85, 7.25, 13.21], [-2.88, 10.01, 13.24], [-5.64, 10.29, 13.22], [2.2, 4.45, 13.26], [0.97, 6.98, 13.21], [-0.14, 9.65, 13.22], [5.03, 4.21, 13.29], [3.84, 6.76, 13.22], [2.65, 9.36, 13.3], [-7.34, 7.88, 13.26], [-1.14, 12.39, 13.3], [6.68, 6.52, 13.24], [-1.99, 5.65, 14.72], [-3.1, 8.31, 14.71], [1.99, 2.78, 14.72], [0.84, 5.4, 14.73], [-0.31, 8.02, 14.69], [-1.39, 10.7, 14.72], [-4.18, 10.99, 14.73], [3.67, 5.15, 14.74], [2.51, 7.75, 14.71], [1.38, 10.42, 14.72], [6.49, 4.89, 14.75], [5.33, 7.5, 14.7], [-4.8, 5.9, 14.74], [-5.88, 8.59, 14.72], [-8.67, 8.86, 14.75], [-0.82, 3.02, 14.71], [-3.46, 4.95, 16.16], [-4.58, 7.6, 16.16], [0.48, 2.06, 16.17], [-0.65, 4.69, 16.16], [-1.78, 7.34, 16.15], [-2.89, 9.99, 16.16], [-5.69, 10.26, 16.17], [2.16, 4.43, 16.17], [1.03, 7.07, 16.15], [-0.09, 9.72, 16.16], [4.97, 4.17, 16.18], [3.84, 6.81, 16.16], [2.71, 9.45, 16.17], [-7.38, 7.87, 16.17], [-1.2, 12.37, 16.18], [6.65, 6.55, 16.17], [-1.96, 5.67, 17.61], [-3.08, 8.32, 17.61], [1.97, 2.76, 17.63], [0.84, 5.41, 17.62], [-0.28, 8.06, 17.6], [-1.4, 10.7, 17.62], [-4.2, 10.97, 17.63], [3.65, 5.14, 17.63], [2.53, 7.79, 17.61], [1.41, 10.44, 17.62], [6.46, 4.88, 17.64], [5.33, 7.52, 17.62], [-4.77, 5.94, 17.61], [-5.89, 8.59, 17.62], [-8.69, 8.85, 17.64], [-0.84, 3.03, 17.63], [-3.46, 4.97, 19.07], [-4.57, 7.62, 19.07], [0.47, 2.06, 19.1], [-0.65, 4.7, 19.08], [-1.76, 7.36, 19.06], [-2.89, 10.0, 19.08], [-5.7, 10.26, 19.09], [2.15, 4.43, 19.08], [1.04, 7.09, 19.06], [-0.08, 9.74, 19.08], [4.96, 4.17, 19.1], [3.84, 6.82, 19.08], [2.72, 9.47, 19.07], [-7.38, 7.88, 19.08], [-1.21, 12.38, 19.1], [6.64, 6.55, 19.09], [3.79, 4.72, 2.36], [-2.2, 8.97, 2.39], [6.8, 4.73, 2.4], [0.78, 4.72, 2.31], [0.78, 8.96, 2.36], [-8.17, 8.96, 2.41], [3.76, 8.96, 2.33], [-5.18, 8.97, 2.41], [-2.23, 4.72, 2.31], [3.78, 6.86, 4.48], [-2.19, 11.09, 4.55], [-2.21, 2.63, 4.5], [0.79, 6.86, 4.47], [0.8, 11.09, 4.54], [0.79, 2.63, 4.51], [-5.2, 6.86, 4.52], [3.79, 2.63, 4.53], [-2.21, 6.86, 4.51], [3.79, 9.0, 6.62], [6.78, 4.76, 6.65], [-2.2, 4.77, 6.6], [0.81, 8.99, 6.62], [-8.2, 8.99, 6.65], [0.8, 4.77, 6.6], [-5.2, 8.99, 6.66], [3.78, 4.76, 6.62], [-2.21, 8.99, 6.67], [-5.27, 6.92, 8.91], [-2.19, 2.67, 8.77], [-2.15, 6.91, 8.74], [0.81, 11.08, 8.83], [0.77, 2.67, 8.77], [0.85, 6.96, 8.76], [3.74, 2.64, 8.8], [3.8, 6.92, 8.75], [-2.26, 11.1, 8.81], [-8.19, 9.07, 10.87], [-2.1, 4.88, 10.85], [-2.1, 8.98, 10.79], [0.8, 4.86, 10.86], [3.75, 4.87, 10.88], [3.85, 9.1, 10.82], [6.68, 4.79, 10.9], [1.39, 10.44, 11.51]], "top_of_the_easiest_route_A": [[-6.64, 8.97, 0.27], [-3.8, 4.73, 0.18], [-3.69, 8.99, 0.25], [8.36, 4.71, 0.3], [-0.78, 4.68, 0.17], [-0.74, 9.01, 0.24], [2.31, 4.66, 0.25], [2.21, 8.99, 0.21], [5.35, 4.68, 0.31], [-1.95, 5.71, 20.5], [-3.05, 8.35, 20.5], [1.94, 2.75, 20.56], [0.83, 5.42, 20.51], [-0.24, 8.09, 20.49], [-1.38, 10.71, 20.54], [-4.21, 10.96, 20.55], [3.62, 5.14, 20.52], [2.54, 7.82, 20.5], [1.43, 10.46, 20.53], [6.43, 4.88, 20.53], [5.32, 7.54, 20.53], [-4.74, 5.98, 20.51], [-5.87, 8.61, 20.51], [0.28, 13.1, 20.53], [-0.87, 3.03, 20.56], [-3.43, 4.99, 21.98], [-4.5, 7.65, 21.97], [0.4, 1.99, 22.04], [-0.69, 4.71, 21.98], [-1.68, 7.38, 21.95], [-2.86, 9.98, 22.02], [-5.72, 10.21, 22.03], [2.09, 4.4, 21.99], [1.09, 7.09, 21.97], [-0.03, 9.74, 22.0], [4.91, 4.15, 22.01], [3.82, 6.78, 22.0], [2.78, 9.49, 21.99], [-7.35, 7.91, 21.99], [-1.23, 12.38, 22.0], [6.56, 6.49, 22.03], [3.87, 2.61, 0.28], [-2.27, 6.85, 0.22], [-2.15, 11.09, 0.26], [0.87, 2.57, 0.29], [0.72, 6.83, 0.22], [0.79, 11.09, 0.25], [3.76, 6.8, 0.23], [-5.24, 6.85, 0.24], [-2.18, 2.55, 0.26], [2.31, 2.58, 2.42], [-3.72, 6.84, 2.38], [-3.68, 11.06, 2.44], [-0.7, 2.58, 2.38], [-0.73, 6.82, 2.36], [-0.7, 11.07, 2.43], [2.26, 6.82, 2.36], [-6.69, 6.84, 2.41], [5.26, 6.82, 2.37], [2.28, 4.71, 4.47], [-3.69, 8.96, 4.52], [5.27, 4.72, 4.5], [-0.71, 4.7, 4.44], [-0.71, 8.95, 4.5], [8.27, 4.7, 4.49], [2.28, 8.96, 4.48], [-6.68, 8.95, 4.52], [-3.71, 4.7, 4.45], [2.29, 6.85, 6.58], [-3.71, 11.1, 6.63], [5.28, 6.83, 6.58], [-0.71, 6.82, 6.49], [-0.72, 11.1, 6.62], [-0.71, 2.56, 6.54], [-6.71, 6.85, 6.6], [2.28, 2.6, 6.61], [-3.7, 6.83, 6.57], [2.34, 9.0, 8.67], [5.26, 4.76, 8.72], [-3.68, 4.7, 8.66], [-0.69, 9.14, 8.72], [8.24, 4.74, 8.74], [-0.71, 4.51, 8.59], [-6.74, 8.97, 8.72], [2.27, 4.76, 8.7], [-3.76, 9.0, 8.69], [-6.61, 6.91, 10.86], [5.3, 6.95, 10.9], [-3.62, 6.87, 10.65], [-0.76, 11.16, 10.97], [-0.74, 2.76, 10.92], [-0.54, 7.35, 11.14], [2.16, 2.76, 10.96], [2.35, 6.98, 10.91], [-3.89, 11.28, 10.97], [-3.5, 4.93, 13.24], [-4.62, 7.58, 13.2], [0.53, 2.06, 13.26], [-0.66, 4.7, 13.25], [-1.84, 7.24, 13.38], [-2.87, 10.04, 13.25], [-5.64, 10.29, 13.26], [2.18, 4.47, 13.24], [1.0, 7.01, 13.27], [-0.1, 9.7, 13.27], [5.04, 4.23, 13.27], [3.83, 6.78, 13.23], [2.68, 9.43, 13.26], [-7.34, 7.88, 13.27], [-1.13, 12.41, 13.3], [6.69, 6.54, 13.24], [-1.98, 5.64, 14.77], [-3.1, 8.34, 14.73], [2.0, 2.79, 14.72], [0.84, 5.41, 14.75], [-0.3, 8.04, 14.74], [-1.38, 10.72, 14.73], [-4.18, 11.01, 14.73], [3.67, 5.16, 14.74], [2.52, 7.78, 14.72], [1.39, 10.44, 14.73], [6.49, 4.91, 14.76], [5.33, 7.52, 14.71], [-4.79, 5.94, 14.71], [-5.88, 8.6, 14.73], [-8.67, 8.88, 14.76], [-0.82, 3.04, 14.72], [-3.46, 4.96, 16.16], [-4.58, 7.62, 16.16], [0.49, 2.07, 16.18], [-0.65, 4.7, 16.17], [-1.78, 7.35, 16.19], [-2.89, 10.01, 16.17], [-5.69, 10.27, 16.17], [2.17, 4.44, 16.17], [1.03, 7.08, 16.18], [-0.09, 9.74, 16.17], [4.97, 4.19, 16.18], [3.84, 6.82, 16.16], [2.71, 9.47, 16.16], [-7.38, 7.89, 16.18], [-1.2, 12.39, 16.19], [6.66, 6.56, 16.17], [-1.96, 5.68, 17.62], [-3.08, 8.34, 17.62], [1.97, 2.77, 17.63], [0.85, 5.41, 17.63], [-0.27, 8.07, 17.62], [-1.4, 10.72, 17.63], [-4.2, 10.98, 17.64], [3.65, 5.15, 17.63], [2.53, 7.8, 17.62], [1.41, 10.45, 17.62], [6.46, 4.89, 17.64], [5.34, 7.53, 17.62], [-4.77, 5.95, 17.61], [-5.88, 8.6, 17.62], [-8.69, 8.86, 17.64], [-0.84, 3.03, 17.64], [-3.46, 4.97, 19.07], [-4.57, 7.63, 19.07], [0.47, 2.06, 19.1], [-0.65, 4.7, 19.08], [-1.76, 7.36, 19.07], [-2.89, 10.01, 19.09], [-5.7, 10.27, 19.09], [2.15, 4.44, 19.09], [1.04, 7.09, 19.07], [-0.08, 9.75, 19.08], [4.96, 4.18, 19.1], [3.84, 6.82, 19.08], [2.73, 9.48, 19.07], [-7.38, 7.89, 19.09], [-1.21, 12.38, 19.1], [6.64, 6.56, 19.09], [3.79, 4.71, 2.36], [-2.2, 8.95, 2.38], [6.79, 4.71, 2.39], [0.78, 4.7, 2.31], [0.78, 8.95, 2.36], [-8.16, 8.94, 2.41], [3.75, 8.94, 2.33], [-5.18, 8.95, 2.4], [-2.23, 4.7, 2.3], [3.75, 6.83, 4.5], [-2.2, 11.06, 4.53], [-2.21, 2.6, 4.48], [0.8, 6.83, 4.47], [0.78, 11.06, 4.52], [0.79, 2.6, 4.49], [-5.18, 6.83, 4.52], [3.79, 2.6, 4.53], [-2.23, 6.83, 4.47], [3.79, 8.96, 6.59], [6.76, 4.72, 6.62], [-2.22, 4.74, 6.58], [0.77, 8.93, 6.67], [-8.21, 8.95, 6.62], [0.8, 4.74, 6.59], [-5.18, 8.95, 6.65], [3.76, 4.74, 6.62], [-2.2, 8.93, 6.68], [-5.16, 6.84, 8.68], [-2.25, 2.58, 8.74], [0.8, 11.12, 8.79], [0.81, 2.58, 8.76], [-0.67, 6.79, 8.87], [3.74, 2.64, 8.79], [3.74, 6.89, 8.72], [-2.28, 11.07, 8.88], [-5.26, 9.06, 10.81], [-2.12, 4.88, 10.75], [-8.27, 9.01, 10.88], [0.73, 4.98, 10.76], [0.99, 9.13, 10.75], [3.71, 4.87, 10.84], [3.89, 9.04, 10.82], [6.73, 4.82, 10.88], [-2.44, 8.59, 11.44]]}, "notes_on_the_results": {"doubts": ["For S in place of Al, with one Al vacancy, at the interface: its lowest form has an atom on another element's site, and might come apart. Such forms weren't sought systematically, so other cells may have one that was missed. In r²SCAN, at the relaxations' settings, it lies 0.09 eV under the lowest relaxed form with none, from which its barriers would be that much lower.", "For S in place of Al, with one Al vacancy, at the interface: its route along [001] passes a form with an atom on another element's site, and such routes weren't sought systematically.", "For S in place of Al, with one Al vacancy, at the interface: its route along [1-10] passes a form with an atom on another element's site, and such routes weren't sought systematically."]}, "run_times": ["search for forms and paths on the learned potential PET-MAD (219 atoms): 4,211 s on 16 vCPUs (Intel Xeon).", "r²SCAN relaxations of forms, paths and saddles in the DFT code, 21 runs (219 atoms): 16 to 185 s each on one H100.", "force constants on the learned potential PET-MAD, from which DFT's optimiser starts, 15 runs (219 atoms): 50 to 274 s each on 8 vCPUs (AMD EPYC, Intel Xeon).", "search for forms and paths on the learned potential PET-MAD, 14 runs (127 to 219 atoms): 3 to 2,142 s each on 8 vCPUs (AMD EPYC, Intel Xeon).", "r²SCAN single point, with a search for lower electronic states, in the DFT code, 16 runs (127 to 432 atoms): 38 to 109 s each on one H100.", "PBEsol stresses of the perfect crystal, for its lattice, in the DFT code (2 atoms): 8 s on 16 vCPUs (AMD EPYC).", "PBEsol single point, with a search for lower electronic states, in the DFT code, 5 runs (127 to 219 atoms): 31 to 49 s each on one H100.", "RPBE stresses of the perfect crystal, for its lattice, in the DFT code (2 atoms): 8 s on 16 vCPUs (AMD EPYC).", "RPBE single point, with a search for lower electronic states, in the DFT code, 5 runs (127 to 219 atoms): 25 to 50 s each on one H100.", "r²SCAN single point, with a search for lower electronic states, in the DFT code (220 atoms): 68 s on one H200.", "PBEsol single point, with a search for lower electronic states, in the DFT code, 2 runs (128 to 220 atoms): 20 to 36 s each on one H200.", "RPBE single point, with a search for lower electronic states, in the DFT code, 2 runs (128 to 220 atoms): 28 to 39 s each on one H200.", "r²SCAN relaxations of forms, paths and saddles in the DFT code, 4 runs (127 atoms): 466 to 2,993 s each on 8 vCPUs (AMD EPYC, Intel Xeon).", "r²SCAN single point, with a search for lower electronic states, in the DFT code (128 atoms): 322 s on 16 vCPUs (AMD EPYC).", "r²SCAN relaxation (127 atoms): 83 s on 8 vCPUs (AMD EPYC).", "r²SCAN relaxation (431 atoms): 26 s on one H100."]}